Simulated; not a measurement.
{"formula": "K2CuCl3", "space_group": "Pnma", "property": "Seebeck coefficient against doping and temperature", "of": {"carriers": "holes"}, "method": {"name": "Boltzmann equation at a constant relaxation time, on HSE06's bands with spin–orbit coupling, as our own script fitted them to its levels and r²SCAN's", "program": "The DFT code and BoltzTraP2 26.3.1", "known_error": "In our only tests with gaps over 1 eV in r²SCAN, on three oxides and TiCoSb, whose gaps reach 2.2 eV, it fell short of all 14 measured coefficients, typically by a third. Our checks add no k-points between the lines that a note describes, so a value can occasionally be off by several times what they show, above all where many bands cross near an edge, as in a supercell."}, "notes": ["Each mass is that of one parabolic band with as many holes and the same conductivity or Seebeck coefficient.", "While one sign of carrier conducts, the coefficient depends on how the relaxation time changes with energy, and not on its length. The second set of values has scattering in proportion to the density of states, which in doped crystals missed measurements by more, nearly always falling short, and sometimes had the wrong sign.", "Doping only moves the Fermi level in the static crystal's bands, which is crude at 10²¹ per cm³. Phonon drag and polarons are left out, and whether the crystal can be so doped or so heated isn't calculated.", "The remaining notes are on the crystal's structure and ground state.", "r²SCAN+rVV10 puts Cu's and Ag's filled d levels too high, so such a compound's gap is typically 1 to 2 eV too narrow, and can close."], "caution": "Some of these results are doubtful; see the notes after them.", "values": {"net_doping_per_cm3": [1e+18, 1e+19, 1e+20, 1e+21], "seebeck_coefficient_microvolt_per_K": {"300 K": [746, 548, 349, 150], "600 K": [808, 609, 411, 214], "900 K": [847, 648, 450, 253]}, "seebeck_coefficient_with_scattering_by_density_of_states_microvolt_per_K": {"300 K": [743, 545, 346, 143], "600 K": [786, 587, 389, 188], "900 K": [823, 625, 426, 228]}, "seebeck_coefficient_by_axis_microvolt_per_K": {"a": {"300 K": [null, null, null, null], "600 K": [null, null, null, null], "900 K": [null, null, null, null]}, "b": {"300 K": [747, 549, 350, 150], "600 K": [808, 610, 411, 215], "900 K": [847, 648, 450, 253]}, "c": {"300 K": [null, null, null, null], "600 K": [null, null, null, null], "900 K": [null, null, null, null]}}, "conductivity_over_relaxation_time_1e18_per_ohm_m_s": {"300 K": [0.0062, 0.062, 0.61, 5.7], "600 K": [0.0049, 0.049, 0.49, 4.6], "900 K": [0.004, 0.04, 0.4, 3.8]}, "conductivity_over_relaxation_time_by_axis_1e18_per_ohm_m_s": {"a": {"300 K": [null, null, null, null], "600 K": [null, null, null, null], "900 K": [null, null, null, null]}, "b": {"300 K": [0.018, 0.18, 1.8, 17], "600 K": [0.014, 0.14, 1.4, 14], "900 K": [0.012, 0.12, 1.2, 11]}, "c": {"300 K": [null, null, null, null], "600 K": [null, null, null, null], "900 K": [null, null, null, null]}}, "fermi_level_below_the_valence_band_top_eV": {"300 K": [-0.17, -0.11, -0.05, 0.02], "600 K": [-0.39, -0.27, -0.15, -0.02], "900 K": [-0.63, -0.45, -0.27, -0.08]}, "conductivity_mass_in_electron_masses": {"300 K": [4.6, 4.6, 4.6, 4.9], "600 K": [5.7, 5.7, 5.8, 6.1], "900 K": [7.0, 7.0, 7.1, 7.4]}, "seebeck_mass_in_electron_masses": {"300 K": [7.1, 7.1, 7.0, 6.1], "600 K": [5.7, 5.7, 5.7, 5.4], "900 K": [5.1, 5.1, 5.1, 5.0]}, "highest_power_factor_over_relaxation_time_1e10_W_per_m_K2_s": {"300 K": 13, "600 K": 21, "900 K": 24}, "doping_at_that_power_factor_per_cm3": {"300 K": 7e+20, "600 K": 1e+21, "900 K": 1e+21}, "seebeck_coefficient_at_that_power_factor_microvolt_per_K": {"300 K": 182, "600 K": 214, "900 K": 253}, "gap_of_these_bands_eV": 4.02}, "structure": {"cell": {"a": 11.866, "b": 4.058, "c": 12.431}, "sites": [["K", "4c", 0.0133, 0.25, 0.1746], ["K", "4c", 0.174, 0.25, 0.5189], ["Cu", "4c", 0.2546, 0.25, 0.8014], ["Cl", "4c", 0.1346, 0.25, 0.9484], ["Cl", "4c", 0.2769, 0.25, 0.2107], ["Cl", "4c", 0.4405, 0.25, 0.8604]], "relaxed_in": "r²SCAN+rVV10", "starting_structure": "a calculated one from the Materials Project"}, "ground_state": {"method": "r²SCAN+rVV10", "program": "dft", "energy_above_hull_meV_per_atom": 0, "magnetic_order": "none"}, "notes_on_the_results": {"notes": ["The bands are r²SCAN's, corrected by a fit to HSE06's own levels at 34 k-points. Near the edges the fit misses a point that is left out of it by about 4 meV, on average.", "The bands have a gap of 4.02 eV, against a gap of 2.63 eV in r²SCAN with spin–orbit coupling.", "The sums count the calculated bands' states within 1.2 eV of the band edges, with BoltzTraP2's limit on the Fermi function's argument (fd._FD_XMAX) set to 60. For the second set, our script finds the mean squared velocity at each energy in bins of 0.005 meV, on up to eight randomly shifted k-meshes.", "BoltzTraP2 interpolated the bands from 189 k-points that symmetry leaves distinct, and misses further points near the edges by about 1 meV. The crystal's lattice planes lie up to 12.4 Å apart, so each k-point near a band edge was put on a line of 12 across the zone, at right angles to those planes. As a check, the sums were repeated with lines of half as many, and with a Fourier series that is smoother from one line to the next, each time with other random shifts. That changes the given tables of Seebeck coefficients and conductivities by 4% or less, with a coefficient's size taken as at least 86 μV/K and at most 500. Any that it changes by over 5%, or doesn't give, is null, as is an axis's coefficient wherever its conductivity is. So is any mass or power factor that rests on one, or itself changes by over 10%, or whose best doping isn't settled. The values along an axis are null wherever it conducts under 2% as well as the best, since the fit's errors of a few meV can exceed the bands' own dispersion along it.", "The values without an axis are for grains of all orientations side by side. It can conduct under 5% as well along a and along c as it does at best, so the coefficient there is of little use.", "The highest power factor is sought among the dopings of 10¹⁷ to 10²¹ per cm³ that give the coefficient the carriers' own sign, and leave the Fermi level within 0.5 eV of the gap. At 600 and 900 K it is still rising at one of those limits."]}, "run_times": {"this_property": ["r²SCAN single point (24 atoms, 20 k-points): 18 s on 4 vCPUs (AMD EPYC).", "r²SCAN single point (24 atoms, 84 k-points): 14 s on 16 vCPUs (AMD EPYC).", "r²SCAN single point with band energies, 2 runs (24 atoms, 20 k-points): 12 s (bands at 12 k-points) and 18 s (bands at 55 k-points) on 16 vCPUs (AMD EPYC).", "r²SCAN+SOC single point with band energies, 5 runs (24 atoms, 20 k-points): from 23 s (bands at 21 k-points) to 78 s (bands at 53 k-points) on 16 vCPUs, summing to 4.0 min.", "Gaussian-process model of a hybrid's correction to the bands, 3 runs: 1 s each on 4 vCPUs (AMD EPYC), summing to 3 s.", "HSE06+SOC single point with band energies, 4 runs (24 atoms, 6 k-points, light settings): from 2.4 min to 2.6 min (both of those: bands at 6 k-points) on 32 vCPUs (Intel Xeon), summing to 10 min.", "r²SCAN+SOC single point with band energies, 2 runs (24 atoms, 20 k-points, bands at 58 k-points): 1.9 to 2.9 min each on 16 vCPUs (Intel Xeon).", "BoltzTraP2, band interpolation and Boltzmann transport, 3 runs (24 atoms, 24 bands): from 22 s (189 irreducible k-points) to 27 s (135 irreducible k-points) on 4 vCPUs (AMD EPYC), summing to 74 s.", "Together these used 8.0 vCPU-hours."]}}